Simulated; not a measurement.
{"series": "Core levels after adsorption of the β-diketones on bare Ge(100), with buckled dimers (p(2×2))", "what_changes": "the end groups", "about": "These values are gathered from the members' own records, and the series may have further members that aren't given here. A pair of members is compared in the methods that have both. The methods disagree on it if two put it in opposite orders, each by more than any stated margin, and it's otherwise too close to tell if one is within that margin. Signs are counted likewise. A percentage is null where the mean size is within the margin. Agreement between methods doesn't show that they're right.", "quantities": [{"quantity": "O 1s binding energy from the clean face's vacuum level, in eV", "methods_and_checks": ["Plane-wave PAW DFT in VASP 6.6.1, as the difference of total energies with and without a core hole, corrected on a surface for the hole's periodic images. Each functional takes the same structure, which r²SCAN+rVV10 in our DFT code relaxed, mostly from a learned potential's proposal. Each element's binding energies are tied to one measured line, so the functionals' agreement on their size shows little, and it's their changes between members that test them. The runs have a frozen core, and on our test molecules r²SCAN's 2p shifts of Al, Si, P and S were on average 6 to 7% larger than all-electron PySCF's, by up to 0.6 eV, and some metals' were off by as large a share or more. A small shift whose initial- and final-state parts nearly cancel can be off by a larger one. A member with unlike atoms of an element gives the sort that its note names. Unless the quantity names an element, that atom can be of another element from one member to the next, as the one that binds comes first. Outside metals each face has its own zero, its vacuum level, so a change of binding energy between faces includes that of their potentials, and spectra wouldn't show it as it stands. Members can differ in their site and coverage, and their own records have the known errors."], "members": [{"member": "Hacac", "note": "1s of O in Hacac, bonded to C, and to Ge of the surface", "r²SCAN": 536.0, "HSE06": 535.9, "PBEsol": 536.09}, {"member": "Hhfac", "note": "1s of O in Hhfac, bonded to C, and to Ge of the surface; its sort is unchecked against measurements", "r²SCAN": 536.53, "HSE06": 536.47, "PBEsol": 536.55}], "agreement": {"margin": 0.1, "all methods": {"on_each_member's_sign": {"agree": 2, "disagree": 0}, "on_each_pair's_order": {"agree": 1, "disagree": 0}}, "HSE06 against r²SCAN": {"on_each_member's_sign": {"agree": 2, "disagree": 0}, "on_each_pair's_order": {"agree": 1, "disagree": 0}, "mean_difference": -0.08, "mean_absolute_difference_as_percent_of_the_mean_size": 0.0, "mean_absolute_difference_in_changes_between_members_as_percent_of_their_mean_size": 7.5}, "PBEsol against r²SCAN": {"on_each_member's_sign": {"agree": 2, "disagree": 0}, "on_each_pair's_order": {"agree": 1, "disagree": 0}, "mean_difference": 0.055, "mean_absolute_difference_as_percent_of_the_mean_size": 0.0, "mean_absolute_difference_in_changes_between_members_as_percent_of_their_mean_size": 13.2}}}, {"quantity": "shift of the named atom's line from the free molecule's, in eV", "methods_and_checks": ["Plane-wave PAW DFT in VASP 6.6.1, as the difference of total energies with and without a core hole, corrected on a surface for the hole's periodic images. Each functional takes the same structure, which r²SCAN+rVV10 in our DFT code relaxed, mostly from a learned potential's proposal. Each element's binding energies are tied to one measured line, so the functionals' agreement on their size shows little, and it's their changes between members that test them. The runs have a frozen core, and on our test molecules r²SCAN's 2p shifts of Al, Si, P and S were on average 6 to 7% larger than all-electron PySCF's, by up to 0.6 eV, and some metals' were off by as large a share or more. A small shift whose initial- and final-state parts nearly cancel can be off by a larger one. A member with unlike atoms of an element gives the sort that its note names. Unless the quantity names an element, that atom can be of another element from one member to the next, as the one that binds comes first. Outside metals each face has its own zero, its vacuum level, so a change of binding energy between faces includes that of their potentials, and spectra wouldn't show it as it stands. Members can differ in their site and coverage, and their own records have the known errors."], "members": [{"member": "Hacac", "note": "1s of O in Hacac, bonded to C, and to Ge of the surface; counted from free Hacac's O bonded to C", "HSE06": -1.29, "PBEsol": -1.24}, {"member": "Hhfac", "note": "1s of O in Hhfac, bonded to C, and to Ge of the surface; counted from free Hhfac's O bonded to C; its sort is unchecked against measurements", "HSE06": -2.44, "PBEsol": -2.39}]}, {"quantity": "C 1s binding energy from the clean face's vacuum level, in eV", "methods_and_checks": ["Plane-wave PAW DFT in VASP 6.6.1, as the difference of total energies with and without a core hole, corrected on a surface for the hole's periodic images. Each functional takes the same structure, which r²SCAN+rVV10 in our DFT code relaxed, mostly from a learned potential's proposal. Each element's binding energies are tied to one measured line, so the functionals' agreement on their size shows little, and it's their changes between members that test them. The runs have a frozen core, and on our test molecules r²SCAN's 2p shifts of Al, Si, P and S were on average 6 to 7% larger than all-electron PySCF's, by up to 0.6 eV, and some metals' were off by as large a share or more. A small shift whose initial- and final-state parts nearly cancel can be off by a larger one. A member with unlike atoms of an element gives the sort that its note names. Unless the quantity names an element, that atom can be of another element from one member to the next, as the one that binds comes first. Outside metals each face has its own zero, its vacuum level, so a change of binding energy between faces includes that of their potentials, and spectra wouldn't show it as it stands. Members can differ in their site and coverage, and their own records have the known errors."], "members": [{"member": "Hacac", "note": "1s of C in Hacac, bonded to O and 2 C, and to Ge of the surface", "r²SCAN": 290.29, "HSE06": 290.31, "PBEsol": 290.38}, {"member": "Hhfac", "note": "1s of C in Hhfac, bonded to O and 2 C, and to Ge of the surface; its sort is unchecked against measurements", "r²SCAN": 290.85, "HSE06": 290.92, "PBEsol": 290.88}], "agreement": {"margin": 0.1, "all methods": {"on_each_member's_sign": {"agree": 2, "disagree": 0}, "on_each_pair's_order": {"agree": 1, "disagree": 0}}, "HSE06 against r²SCAN": {"on_each_member's_sign": {"agree": 2, "disagree": 0}, "on_each_pair's_order": {"agree": 1, "disagree": 0}, "mean_difference": 0.045, "mean_absolute_difference_as_percent_of_the_mean_size": 0.0, "mean_absolute_difference_in_changes_between_members_as_percent_of_their_mean_size": 8.9}, "PBEsol against r²SCAN": {"on_each_member's_sign": {"agree": 2, "disagree": 0}, "on_each_pair's_order": {"agree": 1, "disagree": 0}, "mean_difference": 0.06, "mean_absolute_difference_as_percent_of_the_mean_size": 0.0, "mean_absolute_difference_in_changes_between_members_as_percent_of_their_mean_size": 10.7}}}, {"quantity": "shift from the substrate's own line, of a surface atom that the species has changed, in eV", "methods_and_checks": ["Plane-wave PAW DFT in VASP 6.6.1, as the difference of total energies with and without a core hole, corrected on a surface for the hole's periodic images. Each functional takes the same structure, which r²SCAN+rVV10 in our DFT code relaxed, mostly from a learned potential's proposal. Each element's binding energies are tied to one measured line, so the functionals' agreement on their size shows little, and it's their changes between members that test them. The runs have a frozen core, and on our test molecules r²SCAN's 2p shifts of Al, Si, P and S were on average 6 to 7% larger than all-electron PySCF's, by up to 0.6 eV, and some metals' were off by as large a share or more. A small shift whose initial- and final-state parts nearly cancel can be off by a larger one. A member with unlike atoms of an element gives the sort that its note names. Unless the quantity names an element, that atom can be of another element from one member to the next, as the one that binds comes first. Outside metals each face has its own zero, its vacuum level, so a change of binding energy between faces includes that of their potentials, and spectra wouldn't show it as it stands. Members can differ in their site and coverage, and their own records have the known errors."], "members": [{"member": "Hacac", "note": "3d5/2 of surface Ge bonded to 3 Ge, and to O of the species", "r²SCAN": 0.36, "HSE06": 0.38, "PBEsol": 0.33}, {"member": "Hhfac", "note": "3d5/2 of surface Ge bonded to 3 Ge, and to O of the species; its sort is unchecked against measurements", "r²SCAN": 0.68, "HSE06": 0.73, "PBEsol": 0.61}], "agreement": {"margin": 0.1, "all methods": {"on_each_member's_sign": {"agree": 2, "disagree": 0}, "on_each_pair's_order": {"agree": 1, "disagree": 0}}, "HSE06 against r²SCAN": {"on_each_member's_sign": {"agree": 2, "disagree": 0}, "on_each_pair's_order": {"agree": 1, "disagree": 0}, "mean_difference": 0.035, "mean_absolute_difference_as_percent_of_the_mean_size": 6.7, "mean_absolute_difference_in_changes_between_members_as_percent_of_their_mean_size": 9.4}, "PBEsol against r²SCAN": {"on_each_member's_sign": {"agree": 2, "disagree": 0}, "on_each_pair's_order": {"agree": 1, "disagree": 0}, "mean_difference": -0.05, "mean_absolute_difference_as_percent_of_the_mean_size": 9.6, "mean_absolute_difference_in_changes_between_members_as_percent_of_their_mean_size": 12.5}}}]}